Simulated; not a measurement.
{"formula": "BiCoRhO6", "space_group": "P312", "property": "orbital make-up of the electronic states", "method": {"name": "r²SCAN+U (U = 2.3 eV on Co), with Löwdin's projections of the states", "program": "our DFT code", "known_error": "In our tests on eleven compounds of Cr to Ni, VASP's U, which acts on other orbitals than our DFT code's, gave the d states 1 to 9 points more of the valence edge, in one made the lowest empty state another band's, and moved the d states' centre up by up to 0.4 eV and the anion's p down by up to 0.6 in the five where those were compared, while another choice of orbitals often changes a share by 10 to 60% of itself."}, "notes": ["Our DFT code projects the states on free atoms' orbitals, made orthogonal by Löwdin's method, and our own script averages over energy, so counts and shares are approximate.", "A shell's centre is the mean energy of the middle 80% of its filled states, over all its element's atoms, and its marks are the means around their 10% and 90% points. Its count includes its share of the bonds, so a formally empty shell has one too.", "What a shell has below the lowest energy that is counted, as in the 2s bands of N, O and F, is left out, so its count can be short.", "Energies are from the Fermi level, and states are counted down to −12 eV, or −17 for Bi 6s. A shell may have gaps between its marks, so its centre is a mean and needn't be a level. Weight in a distant band can pull a mark far out, and the centre too.", "The U lowers the filled states of the shell that it acts on and raises the empty ones, so these figures depend on its size.", "Densities of states are of both spins, and are converged to about 5%, except beside narrow peaks and in dips. Those at the Fermi level are averaged over about 0.1 eV, so beside a steep edge they take in its tail.", "The rest of the states lies in shells that aren't named, such as most elements' outer s, or in no orbital, as between the atoms. Most metals' empty p shells aren't projected on, so their neighbours' counts and shares take in part of that weight.", "These states are calculated without spin–orbit coupling, which would split Bi 6p.", "The remaining notes are on the crystal's structure and ground state.", "The magnetic orders were compared without spin–orbit coupling, which is strong on Rh, and can change which is lowest.", "r²SCAN+U can choose the wrong magnetic order, or give one to a crystal that really has none."], "caution": "The crystal's structure or ground state is in some doubt; see the notes after the results.", "structure": {"cell": {"a": 5.031, "c": 4.634}, "sites": [["Bi", "1a", 0, 0, 0], ["Co", "1d", "1/3", "2/3", 0.5], ["Rh", "1f", "2/3", "1/3", 0.5], ["O", "6l", 0.0086, 0.372, 0.2732]], "relaxed_in": "r²SCAN+U (U = 2.3 eV on Co)", "starting_structure": "a calculated one from the Alexandria database"}, "values": {"filled_shells": {"Bi 6s": {"electrons_per_atom": 1.5, "centre_eV": -9.06, "lower_mark_eV": -10.5, "upper_mark_eV": -1.7}, "Bi 6p": {"electrons_per_atom": 1.1, "centre_eV": -5.03, "lower_mark_eV": -7.0, "upper_mark_eV": -1.8}, "Co 3d": {"electrons_per_atom": 7.1, "centre_eV": -2.79, "lower_mark_eV": -5.6, "upper_mark_eV": -0.9}, "Rh 4d": {"electrons_per_atom": 6.8, "centre_eV": -3.95, "lower_mark_eV": -6.7, "upper_mark_eV": -0.5}, "O 2p": {"electrons_per_atom": 4.8, "centre_eV": -3.74, "lower_mark_eV": -6.5, "upper_mark_eV": -1.1}}, "states_at_the_fermi_level_per_eV_per_atom": 0.36, "mean_states_per_eV_per_atom_in_ranges_from_the_fermi_level": {"−1.5 to 0 eV": 0.62, "−0.3 to 0 eV": 0.34, "0 to 0.3 eV": 0.49, "0 to 1.5 eV": 0.22}, "shares_at_the_fermi_level_percent": {"O 2p": 50, "Rh 4d": 35, "Co 3d": 8, "Bi 6s": 4, "Bi 6p": 1, "the rest": 3}, "states_at_the_fermi_level_per_eV_per_atom_of_its_element": {"Bi 6s": 0.13, "Bi 6p": 0.04, "Co 3d": 0.25, "Rh 4d": 1.11, "O 2p": 0.27}}, "ground_state": {"method": "r²SCAN+U", "program": "our DFT code", "energy_above_hull_meV_per_atom": 67, "magnetic_order": "ferromagnetic"}, "notes_on_the_results": {"notes": ["Within 1.5 eV of the Fermi level the density of states, per eV and atom and averaged over about 0.1 eV, is highest (0.89) at −1.05 eV. Within 1.5 eV of the Fermi level it is lowest (0.032) at the upper end of that range.", "The remaining notes are on the crystal's structure and ground state.", "The crystal comes out as a metal with its U, which suits insulators: a U favours moments, and an order of charges or orbitals that would open a gap can be missed."]}, "run_times": {"this_property": ["Our DFT code, r²SCAN+U single point with density of states (9 atoms, 8×8×8 k-mesh, 3,150-point k-mesh for the density of states, spin-polarised): 43 s on 16 vCPUs (AMD EPYC)."]}}